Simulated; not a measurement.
{"formula": "CaScH5", "space_group": "C2/c", "property": "effective masses", "method": {"name": "r²SCAN without spin–orbit coupling or phonons, as the bare bands' conductivity masses, averaged over each edge's carriers at 300 K", "program": "The DFT code and BoltzTraP2 26.3.1", "known_error": "In our tests against HSE06 with spin–orbit coupling, r²SCAN's mean masses were 8% off for the electrons of 12 semiconductors and 13% off for the holes of nine, which were mostly too light."}, "notes": ["A carrier's mass is the harmonic mean over directions.", "The distance to the next band is the least at one k-point, among the states within 0.1 eV of the edge.", "Coordinates of k are in the reciprocal axes of the conventional cell.", "The remaining notes are on the crystal's structure and ground state.", "The gap in r²SCAN is typically 20 to 30% too narrow, by our tests."], "values": {"electron_mass_mₑ": 1.7, "electron_masses_by_direction_mₑ": {"at 10° from [10−1]": 0.84, "at 5° from [101]": 2.5, "along b": 6.6}, "electron_density_of_states_mass_mₑ": 3.4, "effective_density_of_conduction_states_at_300_K_per_cm3": 1.5e+20, "conduction_bottom_at": "near k = (0.52, 0, 0.06)", "distance_to_the_next_conduction_band_eV": 1.1, "hole_mass_mₑ": 0.78, "hole_masses_by_direction_mₑ": {"normal to the bc plane": 0.59, "along b": 0.87, "along c": 0.99}, "hole_density_of_states_mass_mₑ": 0.77, "effective_density_of_valence_states_at_300_K_per_cm3": 1.7e+19, "valence_top_at": "Γ", "distance_to_the_next_valence_band_eV": 1.32}, "structure": {"cell": {"a": 3.888, "b": 14.187, "c": 5.082, "beta": 92.62}, "sites": [["Ca", "4e", 0, 0.1741, 0.25], ["Sc", "4e", 0, 0.4254, 0.25], ["H", "4e", 0, 0.8739, 0.25], ["H", "8f", 0.0036, 0.3141, 0.0073], ["H", "8f", 0.229, 0.463, 0.5953]], "relaxed_in": "r²SCAN", "starting_structure": "a calculated one, made by putting other elements into a structure from the Materials Project or the Crystallography Open Database and relaxing it with the learned potential PET-OMat"}, "ground_state": {"method": "r²SCAN", "program": "dft", "energy_above_hull_meV_per_atom": 34, "magnetic_order": "none"}, "run_times": {"this_property": ["r²SCAN single point with band energies, 5 runs (14 atoms, 72 k-points): from 4 s (bands at 124 k-points) to 12 s (bands at 320 k-points) on 16 vCPUs, summing to 41 s.", "r²SCAN single point with band energies (14 atoms, 72 k-points, bands at 1 k-point): 11 s on 4 vCPUs (Intel Xeon).", "BoltzTraP2, band interpolation and Boltzmann transport (14 atoms, 2 bands, 639 irreducible k-points): 5 s on 4 vCPUs (AMD EPYC).", "Together these used 12 vCPU-minutes."]}}